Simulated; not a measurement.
{"formula": "GaCrTiO6", "space_group": "P4_2nm", "property": "band gap", "method": {"name": "HSE06, without phonons or spin–orbit coupling", "program": "dft", "known_error": "In our tests on 44 magnetic insulators of 3d metals, HSE06 missed the measured gap, mostly an edge of absorption, by 0.7 eV on average, and was usually too wide."}, "notes": ["The least direct gap is taken within one spin.", "HSE06 can hold up moments and open a false gap in a compound that is really a metal, as many with one d electron or a mixed valence are.", "The remaining notes are on the crystal's structure and ground state.", "r²SCAN+U can choose the wrong magnetic order, or give one to a crystal that really has none."], "caution": "The crystal's structure or ground state is in some doubt; see the notes after the results.", "values": {"band_gap_eV": 1.08, "gap_type": "indirect", "valence_top_at": "Γ", "conduction_bottom_at": "M", "least_direct_gap_eV": 1.17, "least_direct_gap_at": "Γ", "sizes_of_the_largest_moments_within_atomic_spheres_μB": {"Cr": 1.04}}, "structure": {"cell": {"a": 4.483, "c": 8.843}, "sites": [["Ga", "2a", 0, 0, 0], ["Cr", "2a", 0, 0, 0.3315], ["Ti", "2a", 0, 0, 0.6604], ["O", "4c", 0.1941, 0.1941, 0.4967], ["O", "4c", 0.1948, 0.1948, 0.1744], ["O", "4c", 0.2117, 0.2117, 0.8334]], "relaxed_in": "r²SCAN+U (U = 1 eV on Cr and 1.4 eV on Ti)", "starting_structure": "a calculated one from the Alexandria database"}, "ground_state": {"method": "r²SCAN+U", "program": "dft", "energy_above_hull_meV_per_atom": 110, "band_gap_eV": 0.06, "magnetic_order": "ferromagnetic", "kind_of_order_is_decided_in_this_method": false}, "notes_on_the_results": {"notes": ["Both edges belong to the majority spin.", "The remaining notes are on the crystal's structure and ground state.", "The magnetic order is undecided, since the lowest states are too close to rank with confidence.", "The gap depends on the order: in r²SCAN+U and on the same k-points, another state, with opposed spins and no net moment, has a gap of 0.20 eV."]}, "run_times": {"this_property": ["HSE06 single point with band energies, 2 runs (18 atoms, 75 k-points, spin-polarised): 56 s (bands at 7 k-points) and 66 s (bands at 5 k-points) on 16 vCPUs (AMD EPYC)."]}}